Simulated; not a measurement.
{"step": "CH3CH(CH3)OH* → CH3CH(CH2)OH* + H*", "covered_by": "(Cp)*, 3 in the cell, or 1.9 a nm²", "abbreviations": {"Cp": "cyclopentadienyl, C5H5"}, "face": "Ir(111)", "about": "Part of a network of reactions for the thermal atomic layer deposition of Ir on itself. The slab was cut from the crystal at rev-vdW-DF2's lattice (a = 3.859 Å), and is 11.1 Å thick, with its lowest 67% of atoms held. In rev-vdW-DF2's tests of this slab with Cl, CO and an adatom, a finer k-mesh than the energies' moved an energy of adsorption by up to 0.02 eV (1.0%), a wider cell (where the site was the same) by 0.05 eV (2.3%), and more held layers by 0.06 eV (2.9%), where the percentages are of those energies' mean size.", "method": "Plane-wave PAW DFT in our DFT code. rev-vdW-DF2 made the structures and vibrations, from starts that learned potentials proposed, and r²SCAN+rVV10, optB88-vdW and RPBE are single points on those structures. optB88-vdW is close kin to rev-vdW-DF2, so their agreement shows little. RPBE has no dispersion, so it binds large fragments too weakly, to the slab and to each other. A star marks what is adsorbed. Energies are electronic, with no zero-point energy unless they say so. PET-MAD ran with D3 dispersion. The slab is Ir150, with its lowest 100 atoms held, in a cell of 1.61 nm² by 27.5 Å, with a dipole correction. Its k-mesh is 2×2 shifted for structures and 3×3 shifted for energies, which are extrapolated from a Gaussian smearing of 0.2 eV. Each energy had a search for lower electronic states. rev-vdW-DF2's also tested for a magnet, and the other methods have spin only where it found one. In a bond or a structure the slab's atoms are marked (s) and the layer's (l), and z is from the slab's highest atom under the layer alone. Atoms count as bonded within 1.22 times the sum of their covalent radii plus 0.1 Å, and hollows of different stacking aren't told apart. Wavenumbers are with the slab held still, so by the reduced mass the stretch of a bond to one of its atoms is too low, by up to about half where that atom is much the lighter. The layer is held still too, so the stretch of a heavy atom's bond to one of its light atoms can be several times too low. The layer's copies are spectators, and whatever the equation names is added to them. Every structure has that same count, which stay whole on the slab but are arranged anew, and its energy is taken against the layer alone, as its own search arranged it, which needn't be the lowest way. What is added can squeeze the spectators into the rest of a small cell, which can cost more than on a wide face at this coverage. Only a metal atom that is added, bare or in a complex, may bond to spectators, and not if one of its ligands is their like. Any other bond to one counts as another species, and so as another step. Whether such a layer would form, or last at a process's temperature, isn't tested here. Each reactant and product is at its lowest found, in a cell of its own with the whole layer.", "the_layer_alone_in_rev-vdW-DF2": {"copies_by_their_bonds": {"C to 1 Ir (×5)": 3}}, "search": "The learned potential PET-MAD began 18 scans and 40 guesses with the bonds half made, tried tops in 112 further arrangements of the spectators, and refined the lowest. DFT tried 3 of its lowest paths, and a lower one may exist. Moves between sites, of the spectators too, are taken to be faster than the step.", "known_errors": ["Against 15 barriers of small molecules on Ru, Rh, Ir and NiAl, derived from measurements (three are those of functionals that match molecular beams, one of them RPBE), the mean absolute error was 0.41 eV (46% of the mean size) in rev-vdW-DF2, 0.50 (55%) in r²SCAN+rVV10, 0.35 (39%) in optB88-vdW and 0.16 (18%) in RPBE. On average rev-vdW-DF2 put the 7 from the gas 0.56 eV (77%) too low, the 5 splittings on the surface 0.29 eV (31%) too low and the 3 recombinations 0.28 eV (22%) too high. In rev-vdW-DF2, 29 differences between them of over 0.2 eV (0.87 on average) were 58% off, and 86% had the right sign. So rev-vdW-DF2 missed our pass mark (0.2 eV and 25%, with differences under 50% off and 85% right in sign). RPBE met it. Trends between faces are barely tested. No measured case had a halogen, a precursor or a large ligand, or was on Mo or a silicide.", "That check is of clean faces. Among spectators only two values were checked, water's binding among O on Ru and CO's barrier to burning among O on Rh (with 0.44 of a layer, against the measured 0.5), and the mean absolute error was 0.18 eV (20% of the mean size) in rev-vdW-DF2, 0.33 (37%) in r²SCAN+rVV10, 0.18 (21%) in optB88-vdW and 0.27 (30%) in RPBE. These are too few for a pass.", "A lower arrangement may exist. A fragment that is no step's reactant has seldom had such a start.", "Of 161 random states and tops on covered faces, a search twice as long from another seed found one lower by over 0.1 eV for 29 (18%), by 1.12 eV at most, and only a higher one for 25. It found one for 1 of the 2 that had none.", "In 14 random cases with no spin in the narrower cells, VASP's r²SCAN+rVV10 gave the saddles' heights over their two ends within 0.008 eV of this program's on average (1.0% of their mean size), and 0.04 eV at worst."], "outcome": "The top is a saddle that was converged on DFT's forces, with a negative curvature along its mode. DFT relaxations from its two sides gave the structures before and after it. Those could stop at 0.05 eV/Å, so either may be a shelf and no true minimum.", "top_above_the_reactants_eV": {"covered": {"rev-vdW-DF2": 0.79, "r²SCAN+rVV10": 0.73, "optB88-vdW": 0.88}, "clean": {"rev-vdW-DF2": 0.66, "r²SCAN+rVV10": 0.59, "optB88-vdW": 0.78, "RPBE": 0.91}}, "top_above_the_free_molecule_eV": {"covered": {"rev-vdW-DF2": 0.11, "r²SCAN+rVV10": -0.14, "optB88-vdW": 0.11, "RPBE": 1.52, "range": "1.66 eV, 353% of their mean size (0.25 eV without RPBE)", "signs": "differ"}, "clean": {"rev-vdW-DF2": -0.2, "r²SCAN+rVV10": -0.5, "optB88-vdW": -0.13, "RPBE": 0.95}}, "rise_of_the_top_from_the_clean_face_eV": {"rev-vdW-DF2": 0.31, "r²SCAN+rVV10": 0.36, "optB88-vdW": 0.24, "RPBE": 0.58, "range": "0.34 eV, 91% of their mean size (0.12 eV without RPBE)", "signs": "agree"}, "rates": {"about": "By transition-state theory, at kT/h over the highest in free energy of the top and the two sides, with no tunnelling, diffusion or count of equivalent paths. Where two fragments meet, a constant is per site, and is to be multiplied by both coverages. The adsorbate's atoms vibrate harmonically on a rigid slab, with imaginary modes and those under 50 cm⁻¹ raised to that, which understates the entropy of what is loosely bound. They leave out the layer's own vibrations and the entropy of its arrangements. The products apart have no energy here, so no rise to them is counted.", "°C": [200, 300, 400], "forward": {"rev-vdW-DF2_zero_point_change_to_the_top_eV": -0.14, "rev-vdW-DF2_prefactor_over_the_top_at_300_°C_per_s": "7.1e+11", "log10_rate_constant_per_s": {"rev-vdW-DF2": [4.9, 6.2, 7.0], "r²SCAN+rVV10": [5.5, 6.6, 7.4], "optB88-vdW": [4.0, 5.4, 6.4], "RPBE": [1.0, 2.9, 4.3], "range": [4.5, 3.7, 3.1], "range_without_RPBE": [1.5, 1.2, 1.0]}}, "from_the_gas": {"about": "Of an ideal gas that is trapped at every collision, and then either leaves or takes this step, on 15 sites a nm². It assumes a free way to where the path begins, which may be a ready hole in the layer, so the real chance may be orders of magnitude lower.", "collisions_per_site_and_s_at_10_Pa": [10000.0, 9500.0, 8700.0], "log10_chance_per_collision_if_the_way_in_is_free": {"rev-vdW-DF2": [-4.9, -4.8, -4.7], "r²SCAN+rVV10": [-2.3, -2.6, -2.8], "optB88-vdW": [-5.0, -4.8, -4.7], "RPBE": [-20.0, -17.3, -15.3], "range": [17.7, 14.7, 12.5], "range_without_RPBE": [2.7, 2.2, 1.9]}}}, "in_rev-vdW-DF2": {"apart": {"CH3CH(CH3)OH*": "no bond to the slab", "H*": "H to 1 Ir"}, "along_the_path": {"before": {"eV_against_the_top_on_the_structures_mesh": -0.87, "parting_C1–H3_Å": 1.1, "bonded": "it lies clear of the slab"}, "top": {"eV_against_the_top_on_the_structures_mesh": 0.0, "parting_C1–H3_Å": 1.47, "bonded": "C to 1 Ir; H to 1 Ir"}, "after": {"eV_against_the_top_on_the_structures_mesh": -0.57, "parting_C1–H3_Å": 2.33, "bonded": "C to 1 Ir; H to 2 Ir"}}, "at_the_top": {"bonds_to_the_slab_Å": {"C1–Ir(s)": [2.29], "H3–Ir(s)": [1.65]}, "own_bonds_Å": {"C1–C5": 1.52, "C5–C7": 1.51, "C5–O11": 1.45}, "bader_charge_e": 0.02, "bader_charges_e": {"C1": -0.13, "C5": 0.47, "C7": 0.01, "O11": -1.03}, "work_function_eV": {"the_layer_alone": 4.04, "with_it": 3.73}, "wavenumbers_cm-1": "833i 75 91 103 142 161 247 343 356 394 408 559 616 752 800 907 987 999 1072 1144 1161 1225 1278 1334 1361 1387 1415 1432 1959 2852 2867 2916 2966 2978 3016 3359", "to_the_nearest_spectators_Å": ["H10–H(l) 2.35", "O11–H(l) 2.62", "H12–H(l) 3.24"], "structure_Å": "C1 0.00 0.00 2.27; H2 0.10 -1.09 2.19; H3 0.49 1.06 1.38; H4 0.86 0.33 2.88; C5 -1.29 0.40 2.98; H6 -1.29 -0.15 3.94; C7 -1.41 1.88 3.26; H8 -0.56 2.23 3.86; H9 -2.34 2.09 3.81; H10 -1.42 2.45 2.31; O11 -2.49 -0.02 2.27; H12 -2.40 -0.97 2.03; Ir(s) 0.05 0.28 -0.01; H(l) -3.38 3.74 2.40; H(l) -4.62 1.50 2.39; H(l) -3.84 -3.84 2.49"}}, "notes": ["CH3CH(CH3)OH* is bound differently on the clean face (O to 1 Ir), so the two faces' values are of unlike states.", "Some of the clean face's values are from a cell of another width.", "In RPBE the reactant lies above the free molecule at this structure, so barriers and rates from that state mean little there."], "run_times": ["a search for a fragment's layers with the learned potential PET-MAD (230 atoms): 4,885 s on 16 vCPUs (AMD EPYC).", "anneals by molecular dynamics, and relaxations with a learned potential, and not DFT (180 atoms): 146 s on one shared H100.", "relaxations with a learned potential, and not DFT (180 atoms): 1 s on one shared H100.", "rev-vdW-DF2 relaxation of a slab in our DFT code, 4 runs (180 atoms): 257 to 403 s each on 16 vCPUs (AMD EPYC, Intel Xeon).", "a run of our DFT code that needed more memory, 3 runs (180 to 192 atoms): 298 to 474 s each on 16 vCPUs (AMD EPYC, Intel Xeon).", "rev-vdW-DF2 single point on a slab in our DFT code, with a search for lower electronic states, 3 runs (180 to 192 atoms): 859 to 957 s each on 32 vCPUs (AMD EPYC, Intel Xeon).", "a search for a fragment's poses with the learned potential PET-MAD (162 atoms): 1,286 s on 16 vCPUs (Intel Xeon).", "a search for a step's saddles with the learned potential PET-MAD, 2 runs (162 to 192 atoms): 1,640 to 1,818 s each on 16 vCPUs (AMD EPYC, Intel Xeon).", "a search for a fragment's poses among spectators with the learned potential PET-MAD (192 atoms): 905 s on 16 vCPUs (AMD EPYC).", "rev-vdW-DF2 search for a saddle and its ends in our DFT code, with the learned potential PET-MAD choosing the steps (192 atoms): 4,806 s on 16 vCPUs (Intel Xeon).", "r²SCAN+rVV10 single point on a slab in our DFT code, with a search for lower electronic states, 2 runs (180 to 192 atoms): 1,218 to 1,384 s each on 16 vCPUs (Intel Xeon).", "optB88-vdW single point on a slab in our DFT code, with a search for lower electronic states, 2 runs (180 to 192 atoms): 246 to 444 s each on 16 vCPUs (AMD EPYC, Intel Xeon).", "RPBE single point on a slab in our DFT code, with a search for lower electronic states, 2 runs (180 to 192 atoms): 200 to 559 s each on 16 vCPUs (AMD EPYC, Intel Xeon).", "rev-vdW-DF2 single point on a slab in our DFT code, with a search for lower electronic states (180 atoms): 213 s on 16 vCPUs (Intel Xeon).", "rev-vdW-DF2 force constants of an adsorbate by finite differences in our DFT code, 2 runs (192 atoms): 1,513 to 2,734 s each on 16 vCPUs (AMD EPYC, Intel Xeon)."]}